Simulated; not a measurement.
{"formula": "SrZn2As2", "space_group": "I4/mmm", "property": "electric field gradients and quadrupole couplings", "method": {"name": "r²SCAN", "program": "dft", "known_error": "In our tests on 74 crystals, 83 quadrupole couplings of various elements lay typically 10% from the measured ones, and within 25% four times in five, though small ones can be far off."}, "notes": ["The gradients are for atoms at rest. Vzz is the tensor's principal value of largest size. A coupling is the size of eQVzz/h, for the isotope's tabulated quadrupole moment Q (Stone, IAEA, INDC(NDS)-0833, 2021)."], "caution": "The crystal's structure or ground state is in some doubt; see the notes after the results.", "values": {"sites": {"Sr": {"Vzz_1e21_V_per_m2": 0.52, "asymmetry": 0.0, "isotope": "87Sr", "quadrupole_coupling_size_MHz": 3.84, "highest_NQR_line_MHz": 0.64}, "Zn": {"Vzz_1e21_V_per_m2": -0.4, "asymmetry": 0.0, "isotope": "67Zn", "quadrupole_coupling_size_MHz": 1.18, "highest_NQR_line_MHz": 0.353}, "As": {"Vzz_1e21_V_per_m2": 2.13, "asymmetry": 0.0, "Vzz_axis": "along c", "isotope": "75As", "quadrupole_coupling_size_MHz": 16.0, "highest_NQR_line_MHz": 7.99}}}, "structure": {"cell": {"a": 4.029, "c": 13.391}, "sites": [["Sr", "2a", 0, 0, 0], ["Zn", "4d", 0, 0.5, 0.25], ["As", "4e", 0, 0, 0.3671]], "relaxed_in": "r²SCAN", "starting_structure": "a calculated one from the Open Quantum Materials Database"}, "ground_state": {"method": "r²SCAN", "program": "dft", "energy_above_hull_meV_per_atom": 78, "magnetic_order": "none"}, "notes_on_the_results": {"notes": ["By Löwdin's projections, As's p orbital along the axis of Vzz holds 1.47 electrons, and the two across it 1.49 each on average. These counts move charge from anions to cations, so they compare only between sites with like neighbours, and to about 0.03 electron. In our tests an imbalance of under 0.2 electron followed the gradient poorly.", "The remaining notes are on the crystal's structure and ground state.", "The crystal lies 78 meV per atom above another structure of this formula, one from the Materials Project in space group P-3m1.", "In r²SCAN, a gap as narrow as this crystal's is often half the real one, or less."]}, "run_times": {"this_property": ["r²SCAN single point with electric field gradients (5 atoms, 400 k-points): 14 s on 4 vCPUs (Intel Xeon).", "r²SCAN single point (5 atoms, 400 k-points): 16 s on 4 vCPUs (Intel Xeon).", "Together these used 2.0 vCPU-minutes."]}}